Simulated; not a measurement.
{"formula": "SrMg4Ga", "space_group": "Cmcm", "property": "surface energy and work function", "of": {"face": "(1 1 2)", "termination": "Mg, with Ga at 0.21 Å beneath it as cut"}, "method": {"name": "r²SCAN on a slab", "program": "dft", "known_error": "In our r²SCAN tests, work functions were 0.2 eV too low on average and up to 0.7 (37 faces of 16 crystals), and five elements' mean surface energies within 21% of measurement; compounds' are untested."}, "notes": ["The surface stress is rough: in our test on one face of a metal, it went from 0.8 to 1.9 N/m with the mesh and the thickness.", "The cut breaks 13.1 Sr–Mg (3.48 to 3.98 Å), 11.3 Mg–Mg (2.94 to 3.32 Å), 5.6 Mg–Ga (2.78 to 2.82 Å) and 1.9 Sr–Ga (3.32 Å) bonds per nm², for the two new faces together.", "The slab is bare and stoichiometric. A learned potential (PET-OMat) chose its cut and starting positions, from which r²SCAN relaxed it. A reconstruction may have been missed, and no other thickness was tried."], "structure": {"cell": {"a": 4.461, "b": 17.728, "c": 7.806}, "sites": [["Sr", "4c", 0, 0.376, 0.25], ["Mg", "4a", 0, 0, 0], ["Mg", "4c", 0, 0.5806, 0.25], ["Mg", "8f", 0, 0.1863, 0.0619], ["Ga", "4c", 0, 0.7376, 0.25]], "relaxed_in": "r²SCAN", "starting_structure": "a calculated one from the Alexandria database", "slab": {"atoms": 48, "thickness_A": 11.6, "surface_cell": {"a": 9.14, "b": 11.85, "gamma": 100.6}}}, "values": {"surface_energy_J_per_m2": 0.7, "work_function_eV": 3.48, "tensile_surface_stress_averaged_over_directions_N_per_m": 0.3, "outer_atoms_move_out_from_slab_middle_A": {"Mg": -0.05}}, "ground_state": {"method": "r²SCAN", "program": "dft", "energy_above_hull_meV_per_atom": 33, "magnetic_order": "none"}, "run_times": {"this_property": ["The learned potential PET-OMat, first guess at the structure, which DFT may not use (12 atoms): 7 s on 4 vCPUs (Intel Xeon).", "The learned potential PET-OMat, screening and relaxations of candidate slabs, 3 runs (at most 112 atoms): from 44 s (1 face) to 7.6 min (14 faces) on 16 vCPUs, summing to 9.6 min.", "r²SCAN relaxation in a fixed cell, 4 runs (cell with vacuum): from 20 s (24 atoms, 45 k-points, 4 steps) to 50 s (48 atoms, 16 k-points, 5 steps) on 16 vCPUs (AMD EPYC), summing to 2.4 min.", "r²SCAN single point, 8 runs: from 14 s (12 atoms, 728 k-points) to 45 s (48 atoms, 30 k-points, cell with vacuum) on 16 vCPUs (AMD EPYC), summing to 3.5 min.", "Together these used 4.1 vCPU-hours.", "These runs were for 4 cuts of its faces together."]}}